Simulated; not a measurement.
{"formula": "N2O5", "space_group": "P6_3/mmc", "property": "band gap", "method": {"name": "HSE06, without phonons or spin–orbit coupling, but for the values that name the coupling", "program": "dft", "known_error": ""}, "structure": {"cell": {"a": 5.362, "c": 6.357}, "sites": [["N", "2b", 0, 0, 0.25], ["N", "2c", "1/3", "2/3", 0.25], ["O", "4f", "1/3", "2/3", 0.0743], ["O", "6h", 0.8649, 0.7298, 0.25]], "relaxed_in": "r²SCAN+rVV10", "starting_structure": "a measured one from the Crystallography Open Database"}, "values": {"band_gap_eV": 3.17, "gap_type": "indirect", "valence_top_at": "Γ", "conduction_bottom_at": "K", "least_direct_gap_eV": 3.32, "least_direct_gap_at": "Γ", "band_gap_with_spin_orbit_eV": 3.17}, "ground_state": {"method": "r²SCAN+rVV10", "program": "dft", "energy_above_hull_meV_per_atom": 32, "band_gap_eV": 1.64, "magnetic_order": "none"}, "notes_on_the_results": {"notes": ["Spin–orbit coupling doesn't change the gap in r²SCAN on this structure, and so is taken not to change HSE06's."]}, "run_times": {"this_property": ["HSE06 single point with band energies (14 atoms, 100 k-points, bands at 4 k-points): 18 s on 16 vCPUs (AMD EPYC).", "r²SCAN single point, 2 runs (14 atoms): 4 s (100 k-points) and 7 s (294 k-points) on 4 vCPUs (Intel Xeon).", "r²SCAN single point with band energies, 3 runs (14 atoms, 100 k-points): from 6 s (bands at 12 k-points) to 9 s (bands at 59 k-points) on 4 vCPUs, summing to 22 s.", "r²SCAN+SOC single point with band energies (14 atoms, 100 k-points, with a search for the band edges over many further k-points): 5 s on 16 vCPUs (AMD EPYC).", "Together these used 8.3 vCPU-minutes.", "Of these, the runs added for a study of the band edges with spin–orbit coupling (methods run: r²SCAN, r²SCAN+SOC) used 3.5 vCPU-minutes.", "A calculation may also rest on runs that weren't added for it."]}}